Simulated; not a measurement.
{"formula": "La3Ga4Cl", "space_group": "I4/mcm", "property": "Seebeck coefficient against doping and temperature", "of": {"carriers": "holes"}, "method": {"name": "Boltzmann equation at a constant relaxation time, on HSE06's bands with spin–orbit coupling, as our own script fitted them to its levels and r²SCAN's", "program": "The DFT code and BoltzTraP2 26.3.1", "known_error": "In our tests on five undoped semimetals at 300 K, it had the wrong sign in two, and missed the measured coefficients by 8 to 79 μV/K, while it gave another, Fe₂VAl, a false gap of about 1 eV. In later tests with the DFT code on ScAs and WSi₂, whose bands overlap by over 1 eV, it had the right signs, and missed their small coefficients by up to 7 μV/K. Our only test on a doped crystal whose bands overlap by over 0.1 eV in r²SCAN was Cu₃SbSe₄, which is really a semiconductor, and there it missed measured coefficients by up to 370 μV/K."}, "notes": ["Each mass is that of one parabolic band with as many holes and the same conductivity or Seebeck coefficient. Those are of the holes alone, and count the undoped crystal's own among them.", "The values without an axis are for grains of all orientations side by side.", "While one sign of carrier conducts, the coefficient depends on how the relaxation time changes with energy, and not on its length. The second set of values has scattering in proportion to the density of states, which in doped crystals missed measurements by more, nearly always falling short, and sometimes had the wrong sign. Among undoped semimetals it had the measured sign in CoSi, NbP, NbAs, TaAs and ScAs, but on r²SCAN's bands not in Fe₂VAl.", "Doping only moves the Fermi level in the static crystal's bands, which is crude at 10²¹ per cm³. Phonon drag and polarons are left out, and whether the crystal can be so doped or so heated isn't calculated."], "caution": "Some of these results are doubtful; see the notes after them.", "structure": {"cell": {"a": 8.197, "c": 11.419}, "sites": [["La", "4a", 0, 0, 0.25], ["La", "8h", 0.1606, 0.6606, 0], ["Ga", "16l", 0.1427, 0.6427, 0.2998], ["Cl", "4c", 0, 0, 0]], "relaxed_in": "r²SCAN", "starting_structure": "a measured one from the Crystallography Open Database"}, "values": {"net_doping_per_cm3": [1e+18, 1e+19, 1e+20, 1e+21], "seebeck_coefficient_microvolt_per_K": {"300 K": [-4, -4, -4, -2], "600 K": [-3, -3, -3, -3], "900 K": [1, 1, 0, -1]}, "seebeck_coefficient_with_scattering_by_density_of_states_microvolt_per_K": {"300 K": [14, 14, 14, 5], "600 K": [20, 20, 19, 9], "900 K": [23, 23, 22, 9]}, "seebeck_coefficient_by_axis_microvolt_per_K": {"a": {"300 K": [4, 4, 4, 2], "600 K": [10, 10, 9, 6], "900 K": [16, 16, 16, 12]}, "c": {"300 K": [-17, -17, -17, -10], "600 K": [-22, -22, -23, -19], "900 K": [-22, -22, -23, -24]}}, "conductivity_over_relaxation_time_1e18_per_ohm_m_s": {"300 K": [160, 160, 160, 150], "600 K": [160, 160, 160, 150], "900 K": [150, 150, 150, 150]}, "conductivity_over_relaxation_time_by_axis_1e18_per_ohm_m_s": {"a": {"300 K": [140, 140, 140, 150], "600 K": [140, 140, 140, 150], "900 K": [140, 140, 140, 150]}, "c": {"300 K": [190, 190, 180, 150], "600 K": [190, 190, 180, 160], "900 K": [180, 180, 180, 160]}}, "undoped_seebeck_coefficient_microvolt_per_K": {"300 K": -4, "600 K": -3, "900 K": 1}, "undoped_seebeck_coefficient_with_scattering_by_density_of_states_microvolt_per_K": {"300 K": 14, "600 K": 20, "900 K": 23}, "undoped_seebeck_coefficient_by_axis_microvolt_per_K": {"a": {"300 K": 4, "600 K": 10, "900 K": 16}, "c": {"300 K": -17, "600 K": -22, "900 K": -22}}, "undoped_conductivity_over_relaxation_time_1e18_per_ohm_m_s": {"300 K": 160, "600 K": 160, "900 K": 150}, "undoped_conductivity_over_relaxation_time_by_axis_1e18_per_ohm_m_s": {"a": {"300 K": 140, "600 K": 140, "900 K": 140}, "c": {"300 K": 190, "600 K": 190, "900 K": 180}}, "undoped_carriers_of_each_sign_per_cm3": {"300 K": 9.2e+20, "600 K": 9.7e+20, "900 K": 1e+21}, "fermi_level_below_the_valence_band_top_eV": {"300 K": [0.47, 0.47, 0.48, 0.59], "600 K": [0.48, 0.48, 0.49, 0.59], "900 K": [0.49, 0.49, 0.5, 0.59]}, "conductivity_mass_in_electron_masses": {"300 K": [0.34, 0.34, 0.34, 0.38], "600 K": [0.35, 0.35, 0.36, 0.39], "900 K": [0.37, 0.37, 0.38, 0.42]}, "seebeck_mass_in_electron_masses": {"300 K": [0.77, 0.77, 0.76, 0.7], "600 K": [0.76, 0.75, 0.75, 0.7], "900 K": [0.74, 0.74, 0.74, 0.69]}, "highest_power_factor_over_relaxation_time_1e10_W_per_m_K2_s": {"900 K": 0.012}, "doping_at_that_power_factor_per_cm3": {"900 K": 1e+17}, "seebeck_coefficient_at_that_power_factor_microvolt_per_K": {"900 K": 1}, "overlap_of_these_bands_eV": 0.9}, "ground_state": {"method": "r²SCAN", "program": "dft", "energy_above_hull_meV_per_atom": 0, "magnetic_order": "none"}, "notes_on_the_results": {"notes": ["The bands are r²SCAN's, corrected by a fit to HSE06's own levels at 58 k-points. Near the edges the fit misses a point that is left out of it by about 18 meV, on average.", "The bands have an overlap of 0.90 eV, against an overlap of 0.67 eV in r²SCAN with spin–orbit coupling. A narrow gap or an overlap can change much with the method, and these results with it. HSE06 was made self-consistent on a thin k-mesh, which can widen a narrow gap by about 0.05 eV. HSE06 places f bands only roughly, so these results would be unreliable if the narrow f bands of La lay near a band edge, which this calculation doesn't tell.", "Within 0.3 eV of their top, the valence bands have maxima at the zone-boundary point k = (0, 0, 1) (one valley), at the zone-boundary point k = (0, 0, 1) (one valley, 0.23 eV lower) and at a point near k = (0, 0, 0.31) (2 valleys, 0.24 eV lower). Here k is in the reciprocal axes of the conventional cell. Valleys with a barrier of under 15 meV between them count as one.", "BoltzTraP2 interpolated the bands from 611 k-points that symmetry leaves distinct, and misses further points in and around the overlap by about 10 meV.", "If the real crystal has a gap, even HSE06 may leave it too narrow or closed, since the structure was relaxed without one, which can move the bonds that set it.", "The undoped crystal's own electrons and holes change the coefficient by 10 μV/K or more up to 10²¹ per cm³ at 300 K, up to 10²¹ at 600 K and up to 10²¹ at 900 K, and the second set's often at heavier doping and lower temperature too. Those values, of which some even have their sign reversed, hang on the overlap, and on giving electrons and holes the same relaxation time.", "The undoped values hang on the overlap, and the coefficient above all on the assumption that electrons and holes have the same relaxation time. At 300 and 600 K the two sets disagree even in its sign, so the bands alone don't settle it.", "The highest power factor is sought among the dopings of 10¹⁷ to 10²¹ per cm³ that give the coefficient the carriers' own sign, and leave the Fermi level within 0.5 eV of the overlap. At 900 K it is still rising at one of those limits. At 300 and 600 K there is no such doping. At 900 K its coefficient is under 100 μV/K in size, so the carriers' own conduction of heat would leave a poor thermoelectric."]}, "run_times": {"this_property": ["r²SCAN+SOC single point with band energies, 14 runs (16 atoms, 5×5×5 k-mesh): from 33 s (bands at 4 k-points) to 1.9 min (bands at 63 k-points) on 16 vCPUs, summing to 17 min.", "Gaussian-process model of a hybrid's correction to the bands, 5 runs: 2 to 3 s each on 4 vCPUs (AMD EPYC), summing to 13 s.", "HSE06+SOC single point with band energies, 4 runs (16 atoms, 2×2×2 k-mesh, light settings): from 66 s (bands at 12 k-points) to 3.7 min (bands at 18 k-points) on 32 vCPUs, summing to 8.2 min.", "BoltzTraP2, band interpolation and Boltzmann transport (16 atoms, 19 bands, 611 irreducible k-points): 16 s on 4 vCPUs (AMD EPYC).", "BoltzTraP2, band interpolation and search for valleys (16 atoms, 19 bands, 611 irreducible k-points): 10 s on 4 vCPUs (AMD EPYC).", "Together these used 9.1 vCPU-hours."]}}